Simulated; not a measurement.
{"formula": "AlPO4", "space_group": "I-4", "property": "Seebeck coefficient against doping and temperature", "of": {"carriers": "holes"}, "method": {"name": "Boltzmann equation at a constant relaxation time, on HSE06's bands with spin–orbit coupling, as our own script fitted them to its levels and r²SCAN's", "program": "The DFT code and BoltzTraP2 26.3.1", "known_error": "In our only tests with gaps over 1 eV in r²SCAN, on three oxides and TiCoSb, whose gaps reach 2.2 eV, it fell short of all 14 measured coefficients, typically by a third."}, "notes": ["BoltzTraP2 interpolated the bands from 109 k-points that symmetry leaves distinct, and misses further points near the edges by about 1 meV.", "Each mass is that of one parabolic band with as many holes and the same conductivity or Seebeck coefficient.", "The values without an axis are for grains of all orientations side by side.", "While one sign of carrier conducts, the coefficient depends on how the relaxation time changes with energy, and not on its length. The second set of values has scattering in proportion to the density of states, which in doped crystals missed measurements by more, nearly always falling short, and sometimes had the wrong sign.", "Doping only moves the Fermi level in the static crystal's bands, which is crude at 10²¹ per cm³. Phonon drag and polarons are left out, and whether the crystal can be so doped or so heated isn't calculated.", "The remaining notes are on the crystal's structure and ground state.", "A real form can lie above another if it is made at high pressure or temperature. DFT can also misrank two forms, as r²SCAN puts rutile above anatase, and hcp Co above bcc.", "The gap in r²SCAN is typically 20 to 30% too narrow, by our tests."], "caution": "Some of these results are doubtful; see the notes after them.", "values": {"net_doping_per_cm3": [1e+18, 1e+19, 1e+20, 1e+21], "seebeck_coefficient_microvolt_per_K": {"300 K": [764, 566, 369, 187], "600 K": [864, 665, 467, 273], "900 K": [902, 703, 505, 308]}, "seebeck_coefficient_with_scattering_by_density_of_states_microvolt_per_K": {"300 K": [680, 482, 288, 112], "600 K": [796, 597, 400, 210], "900 K": [861, 663, 465, 272]}, "seebeck_coefficient_by_axis_microvolt_per_K": {"a": {"300 K": [772, 574, 378, 196], "600 K": [874, 676, 478, 283], "900 K": [910, 712, 513, 316]}, "c": {"300 K": [750, 552, 355, 172], "600 K": [843, 645, 447, 252], "900 K": [883, 684, 486, 289]}}, "conductivity_over_relaxation_time_1e18_per_ohm_m_s": {"300 K": [0.0048, 0.048, 0.48, 4.4], "600 K": [0.0034, 0.034, 0.34, 3.3], "900 K": [0.0027, 0.027, 0.27, 2.7]}, "conductivity_over_relaxation_time_by_axis_1e18_per_ohm_m_s": {"a": {"300 K": [0.0044, 0.044, 0.44, 4.2], "600 K": [0.0034, 0.034, 0.34, 3.3], "900 K": [0.0028, 0.028, 0.28, 2.8]}, "c": {"300 K": [0.0057, 0.057, 0.56, 5.0], "600 K": [0.0035, 0.035, 0.35, 3.3], "900 K": [0.0025, 0.025, 0.25, 2.4]}}, "fermi_level_below_the_valence_band_top_eV": {"300 K": [-0.16, -0.1, -0.04, 0.03], "600 K": [-0.39, -0.28, -0.16, -0.03], "900 K": [-0.65, -0.47, -0.29, -0.11]}, "conductivity_mass_in_electron_masses": {"300 K": [5.8, 5.8, 5.9, 6.3], "600 K": [8.2, 8.2, 8.2, 8.6], "900 K": [10, 10, 10, 11]}, "seebeck_mass_in_electron_masses": {"300 K": [8.1, 8.1, 8.2, 8.6], "600 K": [8.8, 8.8, 8.8, 8.8], "900 K": [7.9, 7.9, 7.9, 7.8]}, "highest_power_factor_over_relaxation_time_1e10_W_per_m_K2_s": {"300 K": 15, "600 K": 25, "900 K": 25}, "doping_at_that_power_factor_per_cm3": {"300 K": 1e+21, "600 K": 1e+21, "900 K": 1e+21}, "seebeck_coefficient_at_that_power_factor_microvolt_per_K": {"300 K": 187, "600 K": 273, "900 K": 308}, "gap_of_these_bands_eV": 7.63}, "structure": {"cell": {"a": 5.003, "c": 7.388}, "sites": [["Al", "2a", 0, 0, 0], ["P", "2c", 0, 0.5, 0.25], ["O", "8g", 0.0995, 0.2696, 0.1323]], "relaxed_in": "r²SCAN", "starting_structure": "a calculated one from the Materials Project"}, "ground_state": {"method": "r²SCAN", "program": "dft", "energy_above_hull_meV_per_atom": 7, "magnetic_order": "none"}, "notes_on_the_results": {"notes": ["The holes are so heavy that they may hop rather than move in bands, which the calculation assumes.", "The bands are r²SCAN's, corrected by a fit to HSE06's own levels at 62 k-points. Near the edges the fit misses a point that is left out of it by about 1 meV, on average.", "The bands have a gap of 7.63 eV, against a gap of 6.49 eV in r²SCAN with spin–orbit coupling.", "Within 0.3 eV of their top, the valence bands have maxima at Γ (one valley, shared by 2 bands).", "The highest power factor is sought among the dopings of 10¹⁷ to 10²¹ per cm³ that give the coefficient the carriers' own sign, and leave the Fermi level within 0.5 eV of the gap. At 300, 600 and 900 K it is still rising at one of those limits.", "The remaining notes are on the crystal's structure and ground state.", "The crystal lies 7 meV per atom above another structure of this formula, a measured one (COD 9010367) in space group P3_121."]}, "run_times": {"this_property": ["r²SCAN+SOC single point with band energies, 2 runs (6 atoms, 5×5×5 k-mesh): 8 s (bands at 67 k-points) and 9 s (bands at 45 k-points) on 16 vCPUs (AMD EPYC).", "r²SCAN+SOC single point with band energies, 2 runs (6 atoms, 5×5×5 k-mesh): 7 s (bands at 14 k-points) and 10 s (bands at 21 k-points) on 4 vCPUs (AMD EPYC).", "Gaussian-process model of a hybrid's correction to the bands, 3 runs: 1 to 2 s each on 4 vCPUs (AMD EPYC), summing to 4 s.", "HSE06+SOC single point with band energies, 2 runs (6 atoms, 4×4×4 k-mesh, light settings): 20 s (bands at 20 k-points) and 26 s (bands at 28 k-points) on 16 vCPUs (AMD EPYC).", "BoltzTraP2, band interpolation and Boltzmann transport (6 atoms, 8 bands, 109 irreducible k-points): 9 s on 4 vCPUs (AMD EPYC).", "BoltzTraP2, band interpolation and search for valleys (6 atoms, 8 bands, 109 irreducible k-points): 4 s on 4 vCPUs (AMD EPYC).", "Together these used 19 vCPU-minutes."]}}